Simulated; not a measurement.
{"series": "Ions by the loss of H from MoHFₙ, in the gas", "what_changes": "the number of F ligands, n", "about": "These values are gathered from the members' own records, and the series may have further members that aren't given here. A pair of members is compared in the methods that have both. The methods disagree on it if two put it in opposite orders, each by more than any stated margin, and it's otherwise too close to tell if one is within that margin. Signs are counted likewise. A percentage is null where the mean size is within the margin. Agreement between methods doesn't show that they're right.", "quantities": [{"quantity": "the threshold at 0 K of dissociative attachment, with the electron on what is lost, in eV", "methods_and_checks": ["A threshold is the least energy that an electron has to bring for the parts at rest, with no barrier or resonance calculated, and a negative one means that the step gives out energy. Single points in PySCF, in a triple-zeta basis with diffuse functions (quadruple zeta for CCSD(T)), on ωB97X-D3(BJ) structures, with a shared spin–orbit shift and, unless the value is vertical, zero-point energy. A member may never have been made. Each ion has the lowest form that any start reached. Other isomers weren't searched for, and may lie lower. Thresholds of attachment aren't checked against measurements."], "members": [{"member": "e⁻ + MoH → Mo + H⁻", "ωB97M-V": 1.6, "PBE0-D3(BJ)": 1.67, "r²SCAN-D4": 1.62, "B2GP-PLYP-D3(BJ)": 1.81, "CCSD(T)": 1.6}, {"member": "e⁻ + MoHF → MoF + H⁻", "ωB97M-V": 1.83, "PBE0-D3(BJ)": 1.89, "r²SCAN-D4": 1.85, "B2GP-PLYP-D3(BJ)": 2.02, "CCSD(T)": 1.84}, {"member": "e⁻ + MoHF2 → MoF2 + H⁻", "ωB97M-V": 1.94, "PBE0-D3(BJ)": 2.01, "r²SCAN-D4": 1.97, "B2GP-PLYP-D3(BJ)": 2.11, "CCSD(T)": 1.95}, {"member": "e⁻ + MoHF3 → MoF3 + H⁻", "ωB97M-V": 1.67, "PBE0-D3(BJ)": 1.78, "r²SCAN-D4": 1.85, "B2GP-PLYP-D3(BJ)": 1.87, "CCSD(T)": 1.71}, {"member": "e⁻ + MoHF4 → MoF4 + H⁻", "ωB97M-V": 0.97, "PBE0-D3(BJ)": 1.08, "r²SCAN-D4": 1.25, "B2GP-PLYP-D3(BJ)": 1.19, "CCSD(T)": 1.09}, {"member": "e⁻ + MoHF5 → MoF5 + H⁻", "ωB97M-V": 0.29, "PBE0-D3(BJ)": 0.49, "r²SCAN-D4": 0.71, "B2GP-PLYP-D3(BJ)": 0.58, "CCSD(T)": 0.45}], "agreement": {"margin": 0.05, "all methods": {"on_each_member's_sign": {"agree": 6, "disagree": 0}, "on_each_pair's_order": {"agree": 14, "disagree": 0, "too_close_to_tell": 1}}, "PBE0-D3(BJ) against ωB97M-V": {"on_each_member's_sign": {"agree": 6, "disagree": 0}, "on_each_pair's_order": {"agree": 15, "disagree": 0}, "mean_difference": 0.103, "mean_absolute_difference_as_percent_of_the_mean_size": 7.5, "mean_absolute_difference_in_changes_between_members_as_percent_of_their_mean_size": 7.9}, "r²SCAN-D4 against ωB97M-V": {"on_each_member's_sign": {"agree": 6, "disagree": 0}, "on_each_pair's_order": {"agree": 14, "disagree": 0, "too_close_to_tell": 1}, "mean_difference": 0.158, "mean_absolute_difference_as_percent_of_the_mean_size": 11.4, "mean_absolute_difference_in_changes_between_members_as_percent_of_their_mean_size": 26.9}, "B2GP-PLYP-D3(BJ) against ωB97M-V": {"on_each_member's_sign": {"agree": 6, "disagree": 0}, "on_each_pair's_order": {"agree": 15, "disagree": 0}, "mean_difference": 0.213, "mean_absolute_difference_as_percent_of_the_mean_size": 15.4, "mean_absolute_difference_in_changes_between_members_as_percent_of_their_mean_size": 6.4}, "CCSD(T) against ωB97M-V": {"on_each_member's_sign": {"agree": 6, "disagree": 0}, "on_each_pair's_order": {"agree": 15, "disagree": 0}, "mean_difference": 0.0567, "mean_absolute_difference_as_percent_of_the_mean_size": 4.1, "mean_absolute_difference_in_changes_between_members_as_percent_of_their_mean_size": 10.6}}}, {"quantity": "the threshold at 0 K of dissociative ionisation, in eV", "methods_and_checks": ["A threshold is the least energy that an electron has to bring for the parts at rest, with no barrier or resonance calculated, and a negative one means that the step gives out energy. Single points in PySCF, in a triple-zeta basis with diffuse functions (quadruple zeta for CCSD(T)), on ωB97X-D3(BJ) structures, with a shared spin–orbit shift and, unless the value is vertical, zero-point energy. A member may never have been made. Each ion has the lowest form that any start reached. Other isomers weren't searched for, and may lie lower. The check that follows covers only the members that are marked as within it. On 16 measured thresholds of dissociative ionisation (of halomethanes, three hydrides and three carbonyls), ωB97M-V is off by a mean of 0.25 eV (2.1%), which passes the limit of 3% that was set beforehand, as do its trends."], "members": [{"member": "e⁻ + MoH → Mo⁺ + H + 2 e⁻", "ωB97M-V": 9.28, "PBE0-D3(BJ)": 9.45, "r²SCAN-D4": 9.78, "B2GP-PLYP-D3(BJ)": 9.29, "CCSD(T)": 9.41}, {"member": "e⁻ + MoHF → MoF⁺ + H + 2 e⁻", "ωB97M-V": 10.46, "PBE0-D3(BJ)": 10.52, "r²SCAN-D4": 10.79, "B2GP-PLYP-D3(BJ)": 10.43, "CCSD(T)": 10.57}, {"member": "e⁻ + MoHF2 → MoF2⁺ + H + 2 e⁻", "ωB97M-V": 11.38, "PBE0-D3(BJ)": 11.37, "r²SCAN-D4": 11.54, "B2GP-PLYP-D3(BJ)": 11.36, "CCSD(T)": 11.52}, {"member": "e⁻ + MoHF3 → MoF3⁺ + H + 2 e⁻", "ωB97M-V": 11.97, "PBE0-D3(BJ)": 11.89, "r²SCAN-D4": 11.84, "B2GP-PLYP-D3(BJ)": 11.88, "CCSD(T)": 11.99}, {"member": "e⁻ + MoHF4 → MoF4⁺ + H + 2 e⁻", "ωB97M-V": 11.3, "PBE0-D3(BJ)": 11.15, "r²SCAN-D4": 11.13, "B2GP-PLYP-D3(BJ)": 11.16, "CCSD(T)": 11.34}, {"member": "e⁻ + MoHF5 → MoF5⁺ + H + 2 e⁻", "ωB97M-V": 11.29, "PBE0-D3(BJ)": 11.14, "r²SCAN-D4": 11.07, "B2GP-PLYP-D3(BJ)": 11.06, "CCSD(T)": 11.27}], "agreement": {"margin": 0.05, "all methods": {"on_each_member's_sign": {"agree": 6, "disagree": 0}, "on_each_pair's_order": {"agree": 14, "disagree": 0, "too_close_to_tell": 1}}, "PBE0-D3(BJ) against ωB97M-V": {"on_each_member's_sign": {"agree": 6, "disagree": 0}, "on_each_pair's_order": {"agree": 14, "disagree": 0, "too_close_to_tell": 1}, "mean_difference": -0.0267, "mean_absolute_difference_as_percent_of_the_mean_size": 0.9, "mean_absolute_difference_in_changes_between_members_as_percent_of_their_mean_size": 14.2}, "r²SCAN-D4 against ωB97M-V": {"on_each_member's_sign": {"agree": 6, "disagree": 0}, "on_each_pair's_order": {"agree": 14, "disagree": 0, "too_close_to_tell": 1}, "mean_difference": 0.0783, "mean_absolute_difference_as_percent_of_the_mean_size": 2.3, "mean_absolute_difference_in_changes_between_members_as_percent_of_their_mean_size": 33.2}, "B2GP-PLYP-D3(BJ) against ωB97M-V": {"on_each_member's_sign": {"agree": 6, "disagree": 0}, "on_each_pair's_order": {"agree": 14, "disagree": 0, "too_close_to_tell": 1}, "mean_difference": -0.0833, "mean_absolute_difference_as_percent_of_the_mean_size": 0.8, "mean_absolute_difference_in_changes_between_members_as_percent_of_their_mean_size": 10.0}, "CCSD(T) against ωB97M-V": {"on_each_member's_sign": {"agree": 6, "disagree": 0}, "on_each_pair's_order": {"agree": 14, "disagree": 0, "too_close_to_tell": 1}, "mean_difference": 0.07, "mean_absolute_difference_as_percent_of_the_mean_size": 0.7, "mean_absolute_difference_in_changes_between_members_as_percent_of_their_mean_size": 7.4}}}, {"quantity": "the threshold at 0 K of dissociative attachment, with the electron on what remains, in eV", "methods_and_checks": ["A threshold is the least energy that an electron has to bring for the parts at rest, with no barrier or resonance calculated, and a negative one means that the step gives out energy. Single points in PySCF, in a triple-zeta basis with diffuse functions (quadruple zeta for CCSD(T)), on ωB97X-D3(BJ) structures, with a shared spin–orbit shift and, unless the value is vertical, zero-point energy. A member may never have been made. Each ion has the lowest form that any start reached. Other isomers weren't searched for, and may lie lower. Thresholds of attachment aren't checked against measurements."], "members": [{"member": "e⁻ + MoH → Mo⁻ + H", "ωB97M-V": 1.75, "PBE0-D3(BJ)": 1.91, "r²SCAN-D4": 1.98, "B2GP-PLYP-D3(BJ)": 1.75, "CCSD(T)": 1.62}, {"member": "e⁻ + MoHF → MoF⁻ + H", "note": "The methods disagree on the spin of MoF⁻: the septet is lower in r²SCAN-D4, by up to 0.07 eV. The relaxed MoF⁻ is taken as the quintet in every method.", "ωB97M-V": 1.72, "PBE0-D3(BJ)": 1.83, "r²SCAN-D4": 1.92, "B2GP-PLYP-D3(BJ)": 1.73, "CCSD(T)": 1.62}, {"member": "e⁻ + MoHF2 → MoF2⁻ + H", "note": "The quartet of MoF2⁻ lies too close to its sextet to be sure of its spin.", "ωB97M-V": 1.42, "PBE0-D3(BJ)": 1.21, "r²SCAN-D4": 1.31, "B2GP-PLYP-D3(BJ)": 1.25, "CCSD(T)": 1.25}, {"member": "e⁻ + MoHF3 → MoF3⁻ + H", "note": "The triplet of MoF3⁻ lies too close to its quintet to be sure of its spin.", "ωB97M-V": 1.24, "PBE0-D3(BJ)": 1.16, "r²SCAN-D4": 1.36, "B2GP-PLYP-D3(BJ)": 1.16, "CCSD(T)": 1.16}, {"member": "e⁻ + MoHF4 → MoF4⁻ + H", "ωB97M-V": -0.71, "PBE0-D3(BJ)": -0.66, "r²SCAN-D4": -0.29, "B2GP-PLYP-D3(BJ)": -0.7, "CCSD(T)": -0.73}, {"member": "e⁻ + MoHF5 → MoF5⁻ + H", "note": "CCSD(T) is unsure, since its triples move it by 0.67 eV for this value.", "ωB97M-V": -2.29, "PBE0-D3(BJ)": -2.09, "r²SCAN-D4": -1.49, "B2GP-PLYP-D3(BJ)": -2.16, "CCSD(T)": -2.19}], "agreement": {"margin": 0.05, "all methods": {"on_each_member's_sign": {"agree": 6, "disagree": 0}, "on_each_pair's_order": {"agree": 13, "disagree": 0, "too_close_to_tell": 2}}, "PBE0-D3(BJ) against ωB97M-V": {"on_each_member's_sign": {"agree": 6, "disagree": 0}, "on_each_pair's_order": {"agree": 13, "disagree": 0, "too_close_to_tell": 2}, "mean_difference": 0.0383, "mean_absolute_difference_as_percent_of_the_mean_size": 8.9, "mean_absolute_difference_in_changes_between_members_as_percent_of_their_mean_size": 10.2}, "r²SCAN-D4 against ωB97M-V": {"on_each_member's_sign": {"agree": 6, "disagree": 0}, "on_each_pair's_order": {"agree": 13, "disagree": 0, "too_close_to_tell": 2}, "mean_difference": 0.277, "mean_absolute_difference_as_percent_of_the_mean_size": 20.6, "mean_absolute_difference_in_changes_between_members_as_percent_of_their_mean_size": 19.8}, "B2GP-PLYP-D3(BJ) against ωB97M-V": {"on_each_member's_sign": {"agree": 6, "disagree": 0}, "on_each_pair's_order": {"agree": 14, "disagree": 0, "too_close_to_tell": 1}, "mean_difference": -0.0167, "mean_absolute_difference_as_percent_of_the_mean_size": 4.4, "mean_absolute_difference_in_changes_between_members_as_percent_of_their_mean_size": 6.4}, "CCSD(T) against ωB97M-V": {"on_each_member's_sign": {"agree": 6, "disagree": 0}, "on_each_pair's_order": {"agree": 14, "disagree": 0, "too_close_to_tell": 1}, "mean_difference": -0.0667, "mean_absolute_difference_as_percent_of_the_mean_size": 6.6, "mean_absolute_difference_in_changes_between_members_as_percent_of_their_mean_size": 6.1}}}]}